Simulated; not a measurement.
{"series": "A molecule parts over two of the surface's atoms (the etchant: HX; the proton's relay: none; the surface: bare GaN(10-10); the earlier steps: 2 × HX on one N; the atoms to which its halves are drawn: Ga and NH₂)", "what_changes": "the halogen X", "about": "These values are gathered from the members' own records, and the series may have further members that aren't given here. A pair of members is compared in the methods that have both. The methods disagree on it if two put it in opposite orders, each by more than any stated margin, and it's otherwise too close to tell if one is within that margin. Signs are counted likewise. A percentage is null where the mean size is within the margin. Agreement between methods doesn't show that they're right.", "quantities": [{"quantity": "the reaction energy, in eV", "methods_and_checks": ["Plane-wave PAW DFT on slabs in VASP 6.6.1, with no zero-point terms. A learned potential proposed the structures, r²SCAN+rVV10 converged them, and any other method is a single point on those. This sort of step hasn't been checked against measurements. Where 17 saddles from the same search were set against experiments, mostly for small molecules on silicon and metals, r²SCAN+rVV10's energy from the gas was off by 0.38 eV on average (70% of their mean size), and too low in 16. These checks, and any counts of repeated searches, are from calculations in our DFT code, another code. The quickest 26 of 28 steps that were searched afresh in both codes had the same sort of outcome, though in one a search found only a part of the path. Their r²SCAN+rVV10 barriers and other energies differed by a mean 0.018 eV (under 2%), and by at most 0.05 eV but for two reaction energies (0.13 and 0.28 eV), whose searches probably found different products. The other 2 weren't compared. RPBE has no dispersion term, so can put a state that dispersion binds, as it does a large adsorbed molecule, far too high. The methods' agreement is therefore also counted without it."], "members": [{"member": "F", "note": "It's to the lowest product found. The path's own is +1.86 eV in r²SCAN+rVV10.", "r²SCAN+rVV10": -0.01, "HSE06-D3(BJ)": 0.15, "rev-vdW-DF2": 0.01, "RPBE": -0.35}, {"member": "Cl", "r²SCAN+rVV10": 0.15, "HSE06-D3(BJ)": 0.11, "rev-vdW-DF2": 0.13, "RPBE": 0.12}, {"member": "Br", "r²SCAN+rVV10": 0.33, "HSE06-D3(BJ)": 0.22, "rev-vdW-DF2": 0.25, "RPBE": 0.36}], "agreement": {"margin": 0.03, "all methods but RPBE": {"on_each_member's_sign": {"agree": 2, "disagree": 0, "too_close_to_tell": 1}, "on_each_pair's_order": {"agree": 2, "disagree": 1}}, "all methods": {"on_each_member's_sign": {"agree": 2, "disagree": 1}, "on_each_pair's_order": {"agree": 2, "disagree": 1}}, "HSE06-D3(BJ) against r²SCAN+rVV10": {"on_each_member's_sign": {"agree": 2, "disagree": 0, "too_close_to_tell": 1}, "on_each_pair's_order": {"agree": 2, "disagree": 1}, "mean_difference": 0.00333, "mean_absolute_difference_as_percent_of_the_mean_size": 63.3, "mean_absolute_difference_in_changes_between_members_as_percent_of_their_mean_size": 79.4}, "rev-vdW-DF2 against r²SCAN+rVV10": {"on_each_member's_sign": {"agree": 2, "disagree": 0, "too_close_to_tell": 1}, "on_each_pair's_order": {"agree": 3, "disagree": 0}, "mean_difference": -0.0267, "mean_absolute_difference_as_percent_of_the_mean_size": 24.5, "mean_absolute_difference_in_changes_between_members_as_percent_of_their_mean_size": 29.4}, "RPBE against r²SCAN+rVV10": {"on_each_member's_sign": {"agree": 2, "disagree": 0, "too_close_to_tell": 1}, "on_each_pair's_order": {"agree": 3, "disagree": 0}, "mean_difference": -0.113, "mean_absolute_difference_as_percent_of_the_mean_size": 81.6, "mean_absolute_difference_in_changes_between_members_as_percent_of_their_mean_size": 108.8}}}]}